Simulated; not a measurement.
{"formula": "K3NaFe2O8", "space_group": "P-3m1", "property": "band gap and magnetic moments under pressure", "method": {"name": "r²SCAN+U (U = 2.5 eV on Fe), from cells of slightly less and more volume with the shape and atoms relaxed, at 0 K", "program": "dft", "known_error": "In our tests of r²SCAN on nine mostly stiff crystals without moments, the gap's dE/d ln V was on average 1.0 eV from the measured one and its dE/dP 7 meV per GPa, though a soft crystal's error per GPa can be many times that, and those tests say nothing of a magnet's slopes."}, "notes": ["The remaining notes are on the crystal's structure and ground state.", "In our tests on oxides, the gap in r²SCAN with a U missed measured ones by 0.5 eV on average, and was about as often too wide as too narrow.", "r²SCAN+U can choose the wrong magnetic order, or give one to a crystal that really has none."], "caution": "Some of these results are doubtful; see the notes after them.", "structure": {"cell": {"a": 5.77, "c": 7.485}, "sites": [["K", "1a", 0, 0, 0], ["K", "2d", "1/3", "2/3", 0.3407], ["Na", "1b", 0, 0, 0.5], ["Fe", "2d", "1/3", "2/3", 0.7776], ["O", "2d", "1/3", "2/3", 0.9933], ["O", "6i", 0.1798, 0.8202, 0.6971]], "relaxed_in": "r²SCAN+U (U = 2.5 eV on Fe)", "starting_structure": "a calculated one from the Materials Project"}, "values": {"gap_slope_with_pressure_meV_per_GPa": 9.4, "gap_slope_with_log_volume_eV": -0.33, "least_direct_gap_slope_with_log_volume_eV": -0.36, "log_moment_slope_with_log_volume": 0.07, "hydrostatic_bulk_modulus_GPa": 35.0}, "ground_state": {"method": "r²SCAN+U", "program": "dft", "energy_above_hull_meV_per_atom": 88, "band_gap_eV": 2.05, "magnetic_order": "antiferromagnetic"}, "notes_on_the_results": {"notes": ["With 2% less and more volume (steps of 0.02 in ln V), and the shape and atoms relaxed, in the same magnetic order, the pressure changes by +0.74 and −0.66 GPa, which is a bulk modulus of 35.0 GPa. Each 1% of volume changes a by 0.35% and c by 0.29%.", "The r²SCAN+U gap changes by +7 meV when squeezed and by −6 meV when stretched, so dE/d ln V is −0.33 eV and dE/dP is 9.4 meV per GPa.", "The least direct gap changes by +8 meV when squeezed and by −7 meV when stretched, so its dE/d ln V is −0.36 eV and its dE/dP is 10.2 meV per GPa.", "The integral of the spin density's size, which is 0.33 μB per atom, changes by −0.13% when squeezed and by +0.13% when stretched, so d ln m/d ln V is 0.07.", "A slope of under 1 eV in the volume is within the method's error, so even its sign is unsure."]}, "run_times": {"this_property": ["r²SCAN+U relaxation in a fixed cell, 9 runs (28 atoms, 90 k-points, spin-polarised): from 31 s (2 steps) to 48 s (5 steps) on 16 vCPUs (AMD EPYC), summing to 5.7 min.", "r²SCAN+U single point with band energies, 3 runs (28 atoms, 90 k-points, bands at 34 k-points, spin-polarised): 28 to 34 s each on 16 vCPUs (AMD EPYC), summing to 95 s.", "Together these used 1.9 vCPU-hours."]}}